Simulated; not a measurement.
{"formula": "MgV2O5", "space_group": "Cmcm", "property": "pair of antisites", "of": {"defect": "Mg and V on each other's sites", "charge": 0}, "method": {"name": "r²SCAN+U (U = 1 eV on V) supercell, relaxed in a fixed cell", "program": "dft", "known_error": "It wasn't checked against measurement; in seven tests a larger cell changed it by up to 0.34 eV, and may change it by more where the two atoms aren't neighbours or leave their sites."}, "notes": ["Two nearby atoms of unlike elements, from among Mg and V, were exchanged in an antiferromagnetic supercell of 96 atoms that repeats every 10.4 Å, and all atoms were relaxed in the fixed cell.", "Only the neutral defect was calculated, though in a crystal with a gap a charged one may cost less.", "The remaining notes are on the crystal's structure and ground state.", "r²SCAN+U can choose the wrong magnetic order, or give one to a crystal that really has none.", "A U can give moments to a compound with one d electron that really has none, as it does the metal SrVO₃, and VO₂, whose ions really pair."], "caution": "Some of these results are doubtful; see the notes after them.", "values": {"energy_to_exchange_two_nearby_atoms_eV": 0.8}, "structure": {"cell": {"a": 3.673, "b": 9.99, "c": 11.019}, "sites": [["Mg", "4c", 0, 0.1114, 0.25], ["V", "8f", 0, 0.1998, 0.5971], ["O", "4c", 0, 0.6982, 0.25], ["O", "8f", 0, 0.0408, 0.6273], ["O", "8f", 0, 0.2363, 0.078]], "relaxed_in": "r²SCAN+U (U = 1 eV on V)", "starting_structure": "a calculated one from the Materials Project"}, "ground_state": {"method": "r²SCAN+U", "program": "dft", "energy_above_hull_meV_per_atom": 20, "magnetic_order": "antiferromagnetic"}, "notes_on_the_results": {"notes": ["The cheapest pair is Mg–V (3.54 Å), whose exchange takes 0.80 eV.", "The mean distance to the atoms that were nearest to each site goes from 2.11 to 2.01 Å with V on Mg's site (6 O, which end at 1.63 to 2.39 Å) and from 1.62 to 1.97 Å with Mg on V's site (1 O). The only distance that shortens by 0.4 Å or more, to under 3.6 Å, is O–V, from 2.04 to 1.63 Å.", "The exchanged atoms' moments: V +0.7 μB, against −0.7 on its own site. Each is counted in a sphere whose size follows the atom's shortest bond, so part of a change can come from that. It has a net moment of 2.00 μB. The crystal's gap in r²SCAN+U is 2.25 eV, and the swap leaves 1.0 empty states in it, about 1.4 eV above the valence band. Further empty levels lie down to about 0.3 eV under the conduction band, and its filled levels lie up to about 0.2 eV above the valence band.", "With a U, electrons can settle in several states. Those beside the swap weren't fully searched, and no start moved an electron between atoms, so a lower state may have been missed.", "A learned potential (PET-OMat) finds the crystal itself ready to distort, which may be its own error, so DFT started from the undistorted crystal. Other minima weren't looked for, and one may be lower. Also relaxed: Mg–V (3.13 Å), 2.06 eV higher."]}, "run_times": {"this_property": ["The learned potential PET-OMat, relaxations of a supercell with an antisite pair (96 atoms, 2 defect positions): 86 s on 16 vCPUs (AMD EPYC).", "r²SCAN+U relaxation in a fixed cell, 4 runs (96 atoms, 6 k-points, spin-polarised): from 67 s (4 steps) to 4.1 min (8 steps) on 16 vCPUs (AMD EPYC), summing to 10 min.", "r²SCAN+U single point, 4 runs (96 atoms, spin-polarised): from 54 s (6 k-points) to 2.0 min (16 k-points) on 16 vCPUs (AMD EPYC), summing to 5.8 min.", "r²SCAN+U single point, 2 runs (32 atoms, spin-polarised): 23 s (18 k-points) and 67 s (48 k-points) on 4 vCPUs.", "Together these used 4.7 vCPU-hours.", "Its runs, timed or not, include those on the perfect crystal."]}}